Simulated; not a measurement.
{"formula": "NiPdAg", "space_group": "P4/nmm", "property": "magnetic moments under pressure", "method": {"name": "r²SCAN, from cells of slightly less and more volume with the shape and atoms relaxed, at 0 K", "program": "dft", "known_error": "In our tests of r²SCAN on three strongly magnetic metals, the net moment's fall with pressure was within 12% of the measured one in two of them, but three times too small in YFe₂, and in 29 crystals whose d ln m/d ln V was 1 or more, another meta-GGA found no magnetic order in half, and typically differed by a factor of two in the rest."}, "notes": ["The remaining notes are on the crystal's structure and ground state.", "r²SCAN can give a metal moments that are too large, or that the real one lacks, and can choose the wrong order."], "caution": "The crystal's structure or ground state is in some doubt; see the notes after the results.", "structure": {"origin_choice": 2, "cell": {"a": 2.797, "c": 10.93}, "sites": [["Ni", "2c", 0.25, 0.25, 0.0618], ["Pd", "2c", 0.25, 0.25, 0.7858], ["Ag", "2c", 0.25, 0.25, 0.4022]], "relaxed_in": "r²SCAN", "starting_structure": "a calculated one from the Alexandria database"}, "values": {"log_moment_slope_with_log_volume": 0.72, "hydrostatic_bulk_modulus_GPa": 149}, "ground_state": {"method": "r²SCAN", "program": "dft", "energy_above_hull_meV_per_atom": 51, "magnetic_order": "ferromagnetic", "kind_of_order_is_decided_in_this_method": false}, "notes_on_the_results": {"notes": ["With 2% less and more volume (steps of 0.02 in ln V), and the shape and atoms relaxed, in the same magnetic order, the pressure changes by +3.15 and −2.80 GPa, which is a bulk modulus of 149 GPa. Each 1% of volume changes a by 0.33% and c by 0.34%.", "The integral of the spin density's size, which is 0.38 μB per atom, changes by −1.42% when squeezed and by +1.45% when stretched, so d ln m/d ln V is 0.72. The net moment changes by −0.018 and +0.017 μB per formula unit.", "The remaining notes are on the crystal's structure and ground state.", "The magnetic order is undecided, since the lowest states are too close to rank with confidence."]}, "run_times": {"this_property": ["r²SCAN relaxation in a fixed cell, 7 runs (6 atoms, 972 k-points, spin-polarised): from 14 s (1 step) to 28 s (3 steps) on 16 vCPUs, summing to 2.5 min."]}}